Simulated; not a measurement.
{"formula": "RbZn4AsP2", "space_group": "P4/mmm", "property": "Bader charges", "method": {"name": "r²SCAN, with Bader's analysis of the density", "program": "our DFT code", "known_error": "In our tests on over 100 crystals, our DFT code's and VASP's mean charges of an element differed by 0.01 e in the median, and by about 0.3 e at most, in perchlorates, where our DFT code's match a calculation with all the electrons."}, "notes": ["A Bader charge is not an oxidation state: in a salt it's usually smaller, and in an alloy it also counts how the atoms share the space.", "Our own script averages the atoms' charges, and gives any maximum of the density on a bond between two like atoms of a non-metal or metalloid to those atoms."], "values": {"mean_charges_e": {"Rb": 0.81, "Zn": 0.62, "As": -1.09, "P": -1.1}, "mean_basin_volumes_Å3": {"Rb": 28.1, "Zn": 14.2, "As": 24.9, "P": 30.3}}, "structure": {"cell": {"a": 4.069, "c": 10.285}, "sites": [["Rb", "1a", 0, 0, 0], ["Zn", "4i", 0, 0.5, 0.3383], ["As", "1b", 0, 0, 0.5], ["P", "2h", 0.5, 0.5, 0.2143]], "relaxed_in": "r²SCAN", "starting_structure": "a calculated one, made by putting other elements into a structure from the Materials Project or the Crystallography Open Database and relaxing it with the learned potential PET-OMat"}, "ground_state": {"method": "r²SCAN", "program": "our DFT code", "energy_above_hull_meV_per_atom": 12, "magnetic_order": "none"}, "notes_on_the_results": {"notes": ["The remaining notes are on the crystal's structure and ground state.", "Another structure of this formula, one from our own calculations in space group P4mm, lies 11 meV per atom below the crystal.", "At its size, the gap in r²SCAN is typically 20 to 40% too narrow, by our tests, and can be under half the real one."]}, "run_times": {"this_property": ["Our DFT code, r²SCAN single point with Bader charges (8 atoms, 256 k-points): 11 s on 4 vCPUs (AMD EPYC)."]}}